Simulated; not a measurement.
{"formula": "CrB2", "space_group": "P6/mmm", "property": "the elastic constants, and the bulk, shear and Young's moduli", "method": {"name": "small strains, starting from the crystal as relaxed in PBEsol", "program": "our DFT code", "run_in": "PBEsol", "as_run": ["Our DFT code strained the relaxed crystal, in PBEsol."], "in_general": "The cell is strained slightly along each independent direction, its atoms are relaxed, and the elastic constants are read from the stresses, in the ground state's own method and magnetic order. The moduli are Hill's means for a dense polycrystal at 0 K. They say how a perfect crystal gives at first, and nothing of when it yields or breaks. Our DFT code, VASP or ABINIT gives the forces and stresses, and our own scripts fit the constants to them. Outside our DFT code they also relax the atoms, and they correct VASP's stress for its cutoff."}, "notes": ["Our DFT code strained the relaxed crystal, in PBEsol."], "values": {"bulk_modulus_in_GPa": 276, "shear_modulus_in_GPa": 197, "Young's_modulus_in_GPa": 477}, "structure": {"cell": {"a": 2.939, "c": 2.997}, "sites": [["Cr", "1a", 0, 0, 0], ["B", "2d", "1/3", "2/3", 0.5]], "relaxed_in": "PBEsol", "starting_structure": "a measured one from the Crystallography Open Database"}, "notes_on_the_results": {"notes": ["Elastic constants in GPa (atoms relaxed under strains of about 2%, x along a and y in the plane of a and b, averaged over magnetic domains): C₁₁ = 640, C₁₂ = 159, C₁₃ = 133, C₃₃ = 412, C₄₄ = 170.", "A polycrystal, by Hill's mean: bulk modulus 276 GPa, shear modulus 197 GPa, Young's modulus 477 GPa, Poisson's ratio 0.21."]}, "run_times": {"this_calculation": ["Our DFT code, PBEsol relaxation in a fixed cell for the elastic constants, 7 runs (12 atoms, 3,588 k-points, spin-polarised): from 41 s (3 steps) to 6.2 min (6 steps) on 16 vCPUs, summing to 24 min."]}}